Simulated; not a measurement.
{"formula": "SrPdCu2Si", "space_group": "Imm2", "property": "relaxed structure and formation energy", "method": {"name": "r²SCAN", "program": "dft", "known_error": "On alloys and other crystals with few anions or none in our tests, it missed measured formation enthalpies by 0.05 eV per atom and volumes by 1.5% on average. Its competing phases and elements may have used any of our builds. Put on one zero, their energies agreed within 0.13 meV per atom in nine of ten, but about one magnetic run in fifty ended in another state."}, "notes": ["A learned potential took the relaxation's first steps, and DFT finished it. No distortion of lower symmetry was looked for, except any that an order of spins or orbitals brings, so the crystal may be unstable against one.", "The hull is built from a list of measured and predicted phases of these elements, in the same method. Most of those were relaxed by a learned potential and then loosely by DFT, which in a few left the potential's cell as it was.", "In our tests the cohesive energies of 22 transition metals missed by 0.4 eV per atom on average, and a compound carries its elements' errors in proportion.", "The states at the Fermi level are averaged over about 0.1 eV.", "A label such as Cu1 counts that element's sites, in the structure's order.", "The formation energy is relative to fcc Sr (ferromagnetic in r²SCAN, unlike the real metal; the moments lower that metal by about 8 meV per Sr atom), fcc Pd (ferromagnetic in r²SCAN, unlike the real metal; the moments lower that metal by about 10 meV per Pd atom), fcc Cu and diamond Si.", "Our list of phases has no other structure of this formula, so none was compared."], "structure": {"cell": {"a": 4.383, "b": 4.351, "c": 9.442}, "sites": [["Sr", "2a", 0, 0, 0], ["Pd", "2b", 0, 0.5, 0.2467], ["Cu", "2a", 0, 0, 0.3898], ["Cu", "2b", 0, 0.5, 0.7432], ["Si", "2a", 0, 0, 0.6414]], "relaxed_in": "r²SCAN", "before_relaxation": {"source": "a calculated one from the Alexandria database", "space_group": "Imm2", "cell": {"a": 4.213, "b": 4.29, "c": 10.15}, "sites": [["Sr", "2a", 0, 0, 0], ["Pd", "2b", 0, 0.5, 0.2482], ["Cu", "2a", 0, 0, 0.3952], ["Cu", "2b", 0, 0.5, 0.7438], ["Si", "2a", 0, 0, 0.6325]]}}, "values": {"formation_energy_eV_per_atom": -0.354, "energy_above_hull_meV_per_atom": 130, "cohesive_energy_eV_per_atom": 4.02, "band_gap_eV": 0.0, "states_at_fermi_level_per_eV_per_atom": 0.49, "unenhanced_sommerfeld_coefficient_mJ_per_K2_per_mol_of_atoms": 1.16, "density_g_per_cm3": 6.44, "volume_Å3_per_atom": 18.0, "magnetic_order": "none", "dimensions_of_bonding": 3, "is_polar": true, "nearest_neighbours_Å": {"Cu–Si": 2.38, "Pd–Si": 2.41, "Sr–Cu": 3.17}, "neighbours": {"Sr": "8 Cu (2 at 3.17 and 6 at 3.26 Å), 4 Pd (2 at 3.19 and 2 at 3.24 Å) and 5 Si (4 at 3.36 and 1 at 3.39 Å)", "Pd": "2 Si at 2.41 Å, 2 Cu at 2.56 Å and 4 Sr (2 at 3.19 and 2 at 3.24 Å) [4 more Cu at 3.09 Å]", "Cu1": "1 Si at 2.38 Å, 2 Pd at 2.56 Å, 2 Cu at 2.59 Å and 4 Sr at 3.26 Å", "Cu2": "2 Si at 2.38 Å, 2 Cu at 2.59 Å, 4 Pd at 3.09 Å and 4 Sr (2 at 3.17 and 2 at 3.26 Å)", "Si": "3 Cu at 2.38 Å, 2 Pd at 2.41 Å and 5 Sr (4 at 3.36 and 1 at 3.39 Å)"}, "lowest_mixture_of_other_formulas": [{"formula": "SrPdSi", "space_group": "P2_13", "share_of_atoms": 0.6, "formation_energy_eV_per_atom": -0.807, "structure_is_from": "the Materials Project"}, {"formula": "Cu", "share_of_atoms": 0.4}], "energy_above_that_mixture_meV_per_atom": 130}, "notes_on_the_results": {"notes": ["No lower state came from starting with parallel or opposed spins."]}, "run_times": {"relaxation_and_ground_state": ["The learned potential PET-MAD, first guess at the structure, which DFT may not use (5 atoms): 12 s on 4 vCPUs (AMD EPYC).", "r²SCAN single point, 9 runs: from 13 s (5 atoms, 392 k-points, light settings) to 41 s (10 atoms, 196 k-points, spin-polarised, light settings) on 4 vCPUs (Intel Xeon), summing to 3.5 min.", "r²SCAN single point, 3 runs (10 atoms, spin-polarised, light settings): from 15 s to 30 s (both of those: 256 k-points) on 16 vCPUs (Intel Xeon), summing to 72 s.", "r²SCAN relaxation (5 atoms, 432 k-points, 7 steps): 42 s on 4 vCPUs (Intel Xeon).", "r²SCAN relaxation (5 atoms, 972 k-points, 6 steps): 16 s on 16 vCPUs (Intel Xeon).", "r²SCAN single point with band energies (5 atoms, 600 k-points, bands at 363 k-points): 48 s on 4 vCPUs (Intel Xeon).", "Together these used 44 vCPU-minutes."]}}